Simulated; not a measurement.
{"formula": "Cs2NaFeF6", "space_group": "R-3m", "property": "lattice thermal conductivity", "of": {"temperature_K": 600}, "method": {"name": "the phonons' Boltzmann equation with three-phonon, four-phonon and isotope scattering but none by spins, and wave-like tunnelling between branches, on forces from r²SCAN+U", "program": "The DFT code, phono3py 4.13 and FourPhonon 1.3, with our own scripts for the force constants", "known_error": "In our tests near 300 K, some in PBEsol, crystals that were too anharmonic for this method or had imaginary modes came out at 0.3 to 4 times the measured value."}, "notes": ["The forces are those of the ferrimagnetic state that was calculated, at 0 K. Heat that the spins carry is left out, and so is their scattering of phonons. That scattering would lower the lattice's part, above all where the spins are disordered. In our test at 300 K, MnF₂, MnO and MnTe, and NiO and Fe₂O₃ with a U, came out at 0.7 to 1.4 times their measured conductivities, but Cr₂O₃ at 3.4 times.", "An element's sites are numbered in the order in which the structure lists them.", "Wavevectors q are in the reciprocal axes of the conventional cell.", "The remaining notes are on the crystal's structure and ground state.", "In our tests on five chlorides and bromides, the gap in r²SCAN with a U was up to 1.5 eV too narrow. We have tested no fluoride, whose gap may be several eV too narrow.", "r²SCAN+U can choose the wrong magnetic order, or give one to a crystal that really has none."], "caution": "Some of these results are doubtful; see the notes after them.", "structure": {"cell": {"a": 6.259, "c": 30.426}, "sites": [["Cs", "6c", 0, 0, 0.1277], ["Cs", "6c", 0, 0, 0.2823], ["Na", "6c", 0, 0, 0.4034], ["Fe", "3a", 0, 0, 0], ["Fe", "3b", 0, 0, 0.5], ["F", "18h", 0.1433, 0.8567, 0.4614], ["F", "18h", 0.1483, 0.8517, 0.0365]], "relaxed_in": "r²SCAN+U (U = 2.5 eV on Fe)", "starting_structure": "a measured one from the Crystallography Open Database"}, "values": {"conductivity_W_per_m_K": null}, "ground_state": {"method": "r²SCAN+U", "program": "dft", "energy_above_hull_meV_per_atom": 0, "magnetic_order": "ferrimagnetic", "kind_of_order_is_decided_in_this_method": false}, "notes_on_the_results": {"notes": ["The conductivity isn't settled, since in displacements as large as thermal motion's at 600 K the cubic forces are 34.6% of the harmonic ones, and we trust force constants of the lattice at rest only up to 30%. The fitted force constants give no imaginary phonon.", "Its phonons' widths are on average 15.2% of their frequencies, counting none as over 100%, where we trust this perturbation theory only up to 8%. Without four-phonon scattering, whose calculated rates are unsure once they are so high, the mean width would be 7.3%. The solution itself came to 0.69 W/(m K), as a mean over directions. That and the figures below may be far off, and count as no values. In our tests, crystals that were too anharmonic mostly came out at 0.4 to 0.9 times their measured conductivities, but CuI at 4 times. The force constants were fitted to the forces in 70 randomly displaced supercells, with Born charges found by perturbation theory with PBEsol+U, on the crystal as relaxed in that, with a U of 3.5 eV on Fe.", "By direction, the solution came to 0.70 W/(m K) in the plane of a and b, and 0.67 along c.", "The heat capacity is 2.34 MJ/(m³ K). In displacements as large as classical thermal motion's, the cubic forces are 35% of the harmonic ones. The strongest bonds set that figure, which says little of a loosely held atom. Over all the modes, most of which carry little heat, the phonons' widths are on average 15.2% of their frequencies, and would be 7.3% without four-phonon scattering. Four-phonon collisions make 22% of the scattering of those that carry the heat.", "Half of the heat is carried by phonons below 34 cm⁻¹, and nine tenths below 92, in a spectrum that reaches 518 and whose widest gap runs from 393 to 439. Half is carried by free paths of over 7.5 nm, in modes that hold 0.47% of the heat capacity. Half is carried by phonons that are faster than 1.9 km/s, and half by those that live longer than 3.4 ps. These medians follow whichever modes still carry the heat, so more scattering can raise them.", "By frequency, in steps of 50 cm⁻¹ from zero, the shares of the heat are 79, 12, 2, 1, 1 and 3%, with 3% above 300. By branch, counted from the lowest at each wavevector, the first 6 carry 25, 25, 27, 3, 3 and 0%, and the other 54 together 16%.", "These are the 8 modes with the largest shares of the heat on this mesh of 441 wavevectors, each with its number of equivalent wavevectors, its frequency, speed and lifetime, and their joint share: branch 3 at q = (1/7, 0, 0), ×6, 33 cm⁻¹, 3.5 km/s, 5.4 ps, 6.4%; branch 3 at q = (1/7, 0, 1/3), ×6, 34 cm⁻¹, 3.3 km/s, 4.8 ps, 4.3%; branch 3 at q = (0, 1/7, 1/3), ×6, 36 cm⁻¹, 3.5 km/s, 4.2 ps, 4.2%; branch 3 at q = (0, 0, 1/3), ×2, 14 cm⁻¹, 3.9 km/s, 25 ps, 3.9%; branch 1 at q = (1/7, 0, 0), ×6, 18 cm⁻¹, 2.0 km/s, 8.7 ps, 3.2%; branch 1 at q = (1/7, 0, 1/3), ×6, 20 cm⁻¹, 2.1 km/s, 8.2 ps, 2.9%; branch 2 at q = (0, 1/7, 1/3), ×6, 19 cm⁻¹, 1.9 km/s, 9.1 ps, 2.8%; branch 2 at q = (1/7, 0, 0), ×6, 18 cm⁻¹, 2.0 km/s, 6.9 ps, 2.7%. The modes nearest Γ also stand for the longer waves that the mesh misses, so their shares, and those of the lowest frequencies, depend on the mesh. The four-phonon rates are sampled at random, so the lifetime and share of a mode that is scattered mostly that way can be far off.", "It would be 18% higher without four-phonon scattering, the same with one isotope of each element, and the same by relaxation times, which treat every collision as resisting the flow. Tunnelling between modes gives 46% of it, or 0.32 W/(m K), which is left out of the shares of the heat above. Our own correction for the longest sound waves, which phono3py's mesh samples poorly, gives 7% of the conductivity. In grains of 100 nm, whose walls scatter every phonon, it is 0.65 W/(m K), or 94% as much. That includes 0.32 W/(m K) of tunnelling, which was calculated again with the walls' scattering added to the modes' widths. Of the heat in those grains, tunnelling aside, half is carried below 35 cm⁻¹ and nine tenths below 105, and the lowest three branches carry 75%. With tunnelling, the conductivity within such a grain is 0.66 W/(m K) along a, 0.66 along b and 0.63 along c. Tunnelling isn't calculated again for the mean values without four-phonon scattering and with one isotope of each element, but is held at 0.32 W/(m K).", "By the fitted force constants, the lowest optical mode at Γ is 55 cm⁻¹, moving the atoms mostly perpendicular to c, with 74% of its kinetic energy on Cs (40% on Cs1 and 34% on Cs2) and 15% on F; and the lowest mode of the waves that double the cell, at q = (0, 0, 3/2), is 32 cm⁻¹, moving the atoms mostly perpendicular to c, with 60% of its kinetic energy on Cs (55% on Cs2), 23% on F (21% on F2) and 11% on Fe (11% on Fe1). Under 40 cm⁻¹ the fit can be off by tens of cm⁻¹, and can hide a weak instability. A mode can be low because its atoms are heavy, so these shares needn't show which atom is held most loosely.", "At 600 K its phonons are strongly damped. Heat then also shifts their frequencies, which is left out, and can change the value by a third or more.", "A separate calculation of its harmonic spectrum, by frozen waves, found no imaginary mode at its own wavevectors.", "The remaining notes are on the crystal's structure and ground state.", "The magnetic order is undecided, since the lowest states are too close to rank with confidence. Its opposed Fe moments are equal, as in an antiferromagnet, and it counts as ferrimagnetic only because no symmetry relates their sites."]}, "run_times": {"this_property": ["Drawing of randomly displaced supercells: 2 s on 4 vCPUs (AMD EPYC).", "r²SCAN+U single point, 74 runs (spin-polarised): from 12 s (80 atoms, 2 k-points) to 37 s (100 atoms, 4 k-points) on 16 vCPUs (AMD EPYC), summing to 28 min.", "PBEsol+U single point, 2 runs (20 atoms, spin-polarised): 10 s (32 k-points) and 16 s (108 k-points) on 4 vCPUs (AMD EPYC).", "PBEsol+U relaxation (20 atoms, 32 k-points, spin-polarised, 5 steps): 9 s on 16 vCPUs (Intel Xeon).", "PBEsol+U single point with band energies, 2 runs (20 atoms, 108 k-points, spin-polarised): 15 s (bands at 40 k-points) and 19 s (bands at 46 k-points) on 16 vCPUs (AMD EPYC).", "PBEsol+U DFPT permittivity and Born charges with their ground state (20 atoms, 32 k-points, further k-points of its own for the field's response, spin-polarised): 35 s on 16 vCPUs (AMD EPYC).", "phono3py and FourPhonon, phonon Boltzmann transport with three-phonon scattering and randomly sampled four-phonon processes, after a fit of force constants to given forces (20 atoms, 441 three-phonon q-points): 7.9 min on 16 vCPUs (AMD EPYC).", "Together these used 9.8 vCPU-hours."]}}